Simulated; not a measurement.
{"material": "amorphous Si₀.₆Mg₀.₄O₁.₆ on GaN", "family": "amorphous insulators on GaN and silicon carbide", "design": {"channel": "GaN", "host": "Si", "guest": "Mg", "share": 0.4, "nitrogen": 0}, "what": "one periodic stack of amorphous Si₀.₆Mg₀.₄O₁.₆ and GaN(0001), with two interfaces", "formula": "Ga120Mg20H18N120O89Si30", "method": "Quenched from the melt with the learned potential PET-MAD, and partly relaxed in r²SCAN with the channel's inner planes held. The barriers use this stack's line-up, HSE06 edges for the channel, and dielectric-dependent PBE0 edges for the vibrating glass. The channel is two mirrored halves, whose backs are capped with hydrogen and face each other across a gap.", "check_against_measurements": {"summary": "Barriers for holes were compared with 18 photoemission values from three groups, mostly of simple oxides on GaN. A change of insulator within one group's values was 0.63 eV off, against 1.03 eV for predicting no change, but among the metal oxides alone it was hardly better than predicting no change. Barriers for electrons failed the same check (1.6 eV off, no better than no change), and oxynitrides, the interface's own dipole and the other properties are unchecked.", "properties": {"barrier for holes": {"bar": "missed, with an error in a change of 0.63 eV, where 0.5 was allowed and predicting no change gives 1.03", "least_change_taken_as_resolved": "0.65 eV"}}, "failed": {"barrier for electrons": "an error in a change of 1.63 eV, against a bar of 0.50 and 1.60 for predicting no change"}}, "known_limit": "Against 12 measured cases on GaN and SiC, ten of this method's conduction edges were within about 0.8 eV, as often high as low. MgO's was about 3 eV too low, and that of an oxide of Al and Ti 1.5 eV too high. So a change in the barrier for electrons between insulators was no better than predicting none.", "caveats": ["By our own rule, a cell is partly crystallised if its cations' strongest Bragg peak is over half a perfect crystal's. Glassy ones have 0.15 to 0.4 of it, and some lie between.", "The hybrid's gaps of these glasses can miss those of real films by about 2 eV either way. Silica's is 9.9 eV against a measured 8.9 (Afanas'ev and Stesmans, 2000), and MgO's barriers on GaN are 2.3 eV for holes and 0.1 for electrons, against a measured 1.2 and 2.8 (Supardan and colleagues, 2019)."], "against_photoemission": "This very pair wasn't compared. In the check's SiO₂ on GaN, the barrier for holes is within 0.1 eV of the median of 2 series of measurements (whose values span 1.2 eV). This design may miss by another amount.", "quench_ps": 13.8, "partly_crystallised": false, "strongest_bragg_peak_of_the_cations": 0.16, "barriers_ev": {"electrons": 4.661, "holes": 0.189}, "r2scan_gap_at_one_k_point_ev": 0.729, "largest_force_left_ev_angstrom": 0.073, "structure_from_learned_potential": {"lattice_angstrom": [[9.567, 5.524, 0.0], [-9.567, 5.524, 0.0], [0.0, 0.0, 47.8]], "sites_fractional": [["Ga", 0.0128, 0.5015, 0.5849], ["Ga", 0.1627, 0.842, 0.5845], ["Ga", 0.9976, 0.0049, 0.5872], ["Ga", 0.1788, 0.3427, 0.5905], ["Ga", 0.326, 0.6677, 0.5848], ["Ga", 0.3302, 0.1894, 0.5862], ["Ga", 0.5081, 0.5117, 0.5867], ["Ga", 0.6632, 0.8344, 0.5875], ["Ga", 0.4918, 0.0038, 0.5852], ["Ga", 0.6688, 0.3379, 0.5865], ["Ga", 0.8318, 0.667, 0.5902], ["Ga", 0.826, 0.1632, 0.5838], ["N", 0.1663, 0.6766, 0.5719], ["N", 0.33, 0.0143, 0.5738], ["N", 0.1608, 0.1711, 0.5727], ["N", 0.3387, 0.5073, 0.5733], ["N", 0.4944, 0.8367, 0.5742], ["N", 0.5042, 0.342, 0.5734], ["N", 0.6727, 0.6747, 0.5735], ["N", 0.8284, 0.0001, 0.5735], ["N", 0.6624, 0.1665, 0.5732], ["N", 0.8406, 0.5013, 0.5748], ["N", 0.9937, 0.836, 0.5741], ["N", 0.998, 0.326, 0.5746], ["Ga", 0.1668, 0.668, 0.5314], ["Ga", 0.3326, 0.0022, 0.5323], ["Ga", 0.1656, 0.1671, 0.5324], ["Ga", 0.3339, 0.5, 0.5326], ["Ga", 0.4998, 0.8335, 0.5326], ["Ga", 0.5002, 0.3343, 0.5324], ["Ga", 0.668, 0.6676, 0.5329], ["Ga", 0.8329, 0.9992, 0.5324], ["Ga", 0.6661, 0.1669, 0.5319], ["Ga", 0.8344, 0.501, 0.5332], ["Ga", 0.9978, 0.8331, 0.533], ["Ga", 0.0009, 0.3321, 0.5326], ["N", 0.0, 0.5, 0.5193], ["N", 0.1667, 0.8333, 0.5193], ["N", 0.0, 0.0, 0.5193], ["N", 0.1667, 0.3333, 0.5193], ["N", 0.3333, 0.6667, 0.5193], ["N", 0.3333, 0.1667, 0.5193], ["N", 0.5, 0.5, 0.5193], ["N", 0.6667, 0.8333, 0.5193], ["N", 0.5, 0.0, 0.5193], ["N", 0.6667, 0.3333, 0.5193], ["N", 0.8333, 0.6667, 0.5193], ["N", 0.8333, 0.1667, 0.5193], ["Ga", 0.0, 0.5, 0.4783], ["Ga", 0.1667, 0.8333, 0.4783], ["Ga", 0.0, 0.0, 0.4783], ["Ga", 0.1667, 0.3333, 0.4783], ["Ga", 0.3333, 0.6667, 0.4783], ["Ga", 0.3333, 0.1667, 0.4783], ["Ga", 0.5, 0.5, 0.4783], ["Ga", 0.6667, 0.8333, 0.4783], ["Ga", 0.5, 0.0, 0.4783], ["Ga", 0.6667, 0.3333, 0.4783], ["Ga", 0.8333, 0.6667, 0.4783], ["Ga", 0.8333, 0.1667, 0.4783], ["N", 0.1667, 0.6667, 0.4649], ["N", 0.3333, 1.0, 0.4649], ["N", 0.1667, 0.1667, 0.4649], ["N", 0.3333, 0.5, 0.4649], ["N", 0.5, 0.8333, 0.4649], ["N", 0.5, 0.3333, 0.4649], ["N", 0.6667, 0.6667, 0.4649], ["N", 0.8333, 1.0, 0.4649], ["N", 0.6667, 0.1667, 0.4649], ["N", 0.8333, 0.5, 0.4649], ["N", 0.0, 0.8333, 0.4649], ["N", 1.0, 0.3333, 0.4649], ["Ga", 0.1667, 0.6667, 0.424], ["Ga", 0.3333, 1.0, 0.424], ["Ga", 0.1667, 0.1667, 0.424], ["Ga", 0.3333, 0.5, 0.424], ["Ga", 0.5, 0.8333, 0.424], ["Ga", 0.5, 0.3333, 0.424], ["Ga", 0.6667, 0.6667, 0.424], ["Ga", 0.8333, 1.0, 0.424], ["Ga", 0.6667, 0.1667, 0.424], ["Ga", 0.8333, 0.5, 0.424], ["Ga", 0.0, 0.8333, 0.424], ["Ga", 1.0, 0.3333, 0.424], ["N", 0.0, 0.5, 0.4106], ["N", 0.1667, 0.8333, 0.4106], ["N", 0.0, 0.0, 0.4106], ["N", 0.1667, 0.3333, 0.4106], ["N", 0.3333, 0.6667, 0.4106], ["N", 0.3333, 0.1667, 0.4106], ["N", 0.5, 0.5, 0.4106], ["N", 0.6667, 0.8333, 0.4106], ["N", 0.5, 0.0, 0.4106], ["N", 0.6667, 0.3333, 0.4106], ["N", 0.8333, 0.6667, 0.4106], ["N", 0.8333, 0.1667, 0.4106], ["Ga", 0.0, 0.5, 0.3696], ["Ga", 0.1667, 0.8333, 0.3696], ["Ga", 0.0, 0.0, 0.3696], ["Ga", 0.1667, 0.3333, 0.3696], ["Ga", 0.3333, 0.6667, 0.3696], ["Ga", 0.3333, 0.1667, 0.3696], ["Ga", 0.5, 0.5, 0.3696], ["Ga", 0.6667, 0.8333, 0.3696], ["Ga", 0.5, 0.0, 0.3696], ["Ga", 0.6667, 0.3333, 0.3696], ["Ga", 0.8333, 0.6667, 0.3696], ["Ga", 0.8333, 0.1667, 0.3696], ["N", 0.1667, 0.6667, 0.3563], ["N", 0.3333, 1.0, 0.3563], ["N", 0.1667, 0.1667, 0.3563], ["N", 0.3333, 0.5, 0.3563], ["N", 0.5, 0.8333, 0.3563], ["N", 0.5, 0.3333, 0.3563], ["N", 0.6667, 0.6667, 0.3563], ["N", 0.8333, 1.0, 0.3563], ["N", 0.6667, 0.1667, 0.3563], ["N", 0.8333, 0.5, 0.3563], ["N", 0.0, 0.8333, 0.3563], ["N", 1.0, 0.3333, 0.3563], ["H", 0.3333, 1.0, 0.3349], ["H", 0.1667, 0.1667, 0.3349], ["H", 0.3333, 0.5, 0.3349], ["H", 0.5, 0.8333, 0.3349], ["H", 0.6667, 0.6667, 0.3349], ["H", 0.6667, 0.1667, 0.3349], ["H", 0.8333, 0.5, 0.3349], ["H", 0.0, 0.8333, 0.3349], ["H", 1.0, 0.3333, 0.3349], ["Ga", 0.9953, 0.497, 0.0019], ["Ga", 0.1661, 0.8332, 0.0063], ["Ga", 0.9953, 0.9933, 0.9992], ["Ga", 0.1661, 0.3322, 0.0021], ["Ga", 0.328, 0.663, 0.9995], ["Ga", 0.3321, 0.1735, 0.9982], ["Ga", 0.5011, 0.5024, 0.0003], ["Ga", 0.6662, 0.8336, 0.9991], ["Ga", 0.5046, 0.0022, 0.9978], ["Ga", 0.6668, 0.3365, 0.0001], ["Ga", 0.8385, 0.6658, 0.999], ["Ga", 0.8319, 0.1677, 0.0071], ["N", 0.1634, 0.6649, 0.0143], ["N", 0.3357, 0.004, 0.0108], ["N", 0.1608, 0.1607, 0.0132], ["N", 0.3331, 0.5014, 0.0143], ["N", 0.4969, 0.8321, 0.0119], ["N", 0.499, 0.334, 0.0134], ["N", 0.6706, 0.6684, 0.0123], ["N", 0.8315, 1.0, 0.0137], ["N", 0.665, 0.1677, 0.0139], ["N", 0.832, 0.4985, 0.0155], ["N", 0.0006, 0.8319, 0.0148], ["N", 0.0007, 0.3324, 0.0148], ["Ga", 0.1665, 0.6653, 0.0553], ["Ga", 0.3354, 0.0026, 0.0541], ["Ga", 0.1659, 0.1651, 0.0541], ["Ga", 0.3341, 0.5008, 0.0547], ["Ga", 0.4997, 0.8331, 0.0535], ["Ga", 0.5002, 0.3339, 0.0541], ["Ga", 0.6674, 0.6664, 0.0537], ["Ga", 0.8333, 0.9984, 0.055], ["Ga", 0.6651, 0.1674, 0.0551], ["Ga", 0.8327, 0.5, 0.055], ["Ga", 0.9983, 0.8324, 0.0553], ["Ga", 0.0014, 0.3344, 0.0558], ["N", 0.0, 0.5, 0.0677], ["N", 0.1667, 0.8333, 0.0677], ["N", 0.0, 0.0, 0.0677], ["N", 0.1667, 0.3333, 0.0677], ["N", 0.3333, 0.6667, 0.0677], ["N", 0.3333, 0.1667, 0.0677], ["N", 0.5, 0.5, 0.0677], ["N", 0.6667, 0.8333, 0.0677], ["N", 0.5, 0.0, 0.0677], ["N", 0.6667, 0.3333, 0.0677], ["N", 0.8333, 0.6667, 0.0677], ["N", 0.8333, 0.1667, 0.0677], ["Ga", 0.0, 0.5, 0.1087], ["Ga", 0.1667, 0.8333, 0.1087], ["Ga", 0.0, 0.0, 0.1087], ["Ga", 0.1667, 0.3333, 0.1087], ["Ga", 0.3333, 0.6667, 0.1087], ["Ga", 0.3333, 0.1667, 0.1087], ["Ga", 0.5, 0.5, 0.1087], ["Ga", 0.6667, 0.8333, 0.1087], ["Ga", 0.5, 0.0, 0.1087], ["Ga", 0.6667, 0.3333, 0.1087], ["Ga", 0.8333, 0.6667, 0.1087], ["Ga", 0.8333, 0.1667, 0.1087], ["N", 0.1667, 0.6667, 0.1221], ["N", 0.3333, 1.0, 0.1221], ["N", 0.1667, 0.1667, 0.1221], ["N", 0.3333, 0.5, 0.1221], ["N", 0.5, 0.8333, 0.1221], ["N", 0.5, 0.3333, 0.1221], ["N", 0.6667, 0.6667, 0.1221], ["N", 0.8333, 1.0, 0.1221], ["N", 0.6667, 0.1667, 0.1221], ["N", 0.8333, 0.5, 0.1221], ["N", 0.0, 0.8333, 0.1221], ["N", 1.0, 0.3333, 0.1221], ["Ga", 0.1667, 0.6667, 0.163], ["Ga", 0.3333, 1.0, 0.163], ["Ga", 0.1667, 0.1667, 0.163], ["Ga", 0.3333, 0.5, 0.163], ["Ga", 0.5, 0.8333, 0.163], ["Ga", 0.5, 0.3333, 0.163], ["Ga", 0.6667, 0.6667, 0.163], ["Ga", 0.8333, 1.0, 0.163], ["Ga", 0.6667, 0.1667, 0.163], ["Ga", 0.8333, 0.5, 0.163], ["Ga", 0.0, 0.8333, 0.163], ["Ga", 1.0, 0.3333, 0.163], ["N", 0.0, 0.5, 0.1764], ["N", 0.1667, 0.8333, 0.1764], ["N", 0.0, 0.0, 0.1764], ["N", 0.1667, 0.3333, 0.1764], ["N", 0.3333, 0.6667, 0.1764], ["N", 0.3333, 0.1667, 0.1764], ["N", 0.5, 0.5, 0.1764], ["N", 0.6667, 0.8333, 0.1764], ["N", 0.5, 0.0, 0.1764], ["N", 0.6667, 0.3333, 0.1764], ["N", 0.8333, 0.6667, 0.1764], ["N", 0.8333, 0.1667, 0.1764], ["Ga", 0.0, 0.5, 0.2173], ["Ga", 0.1667, 0.8333, 0.2173], ["Ga", 0.0, 0.0, 0.2173], ["Ga", 0.1667, 0.3333, 0.2173], ["Ga", 0.3333, 0.6667, 0.2173], ["Ga", 0.3333, 0.1667, 0.2173], ["Ga", 0.5, 0.5, 0.2173], ["Ga", 0.6667, 0.8333, 0.2173], ["Ga", 0.5, 0.0, 0.2173], ["Ga", 0.6667, 0.3333, 0.2173], ["Ga", 0.8333, 0.6667, 0.2173], ["Ga", 0.8333, 0.1667, 0.2173], ["N", 0.1667, 0.6667, 0.2307], ["N", 0.3333, 1.0, 0.2307], ["N", 0.1667, 0.1667, 0.2307], ["N", 0.3333, 0.5, 0.2307], ["N", 0.5, 0.8333, 0.2307], ["N", 0.5, 0.3333, 0.2307], ["N", 0.6667, 0.6667, 0.2307], ["N", 0.8333, 1.0, 0.2307], ["N", 0.6667, 0.1667, 0.2307], ["N", 0.8333, 0.5, 0.2307], ["N", 0.0, 0.8333, 0.2307], ["N", 1.0, 0.3333, 0.2307], ["H", 0.3333, 1.0, 0.2521], ["H", 0.1667, 0.1667, 0.2521], ["H", 0.3333, 0.5, 0.2521], ["H", 0.5, 0.8333, 0.2521], ["H", 0.6667, 0.6667, 0.2521], ["H", 0.6667, 0.1667, 0.2521], ["H", 0.8333, 0.5, 0.2521], ["H", 0.0, 0.8333, 0.2521], ["H", 1.0, 0.3333, 0.2521], ["O", 0.0975, 0.2541, 0.8508], ["O", 0.8354, 0.0168, 0.7721], ["Mg", 0.0882, 0.4255, 0.9375], ["O", 0.0344, 0.5599, 0.7736], ["Si", 0.1871, 0.194, 0.863], ["Mg", 0.4104, 0.5163, 0.7793], ["O", 0.3756, 0.7498, 0.8499], ["O", 0.2936, 0.3055, 0.6191], ["O", 0.5458, 0.5604, 0.8964], ["O", 0.3493, 0.3053, 0.8719], ["Mg", 0.606, 0.4297, 0.7639], ["Si", 0.967, 0.1385, 0.9019], ["Mg", 0.995, 0.7259, 0.6498], ["O", 0.8308, 0.6425, 0.6271], ["O", 0.4678, 0.502, 0.9619], ["Si", 0.3646, 0.1914, 0.7509], ["O", 0.3973, 0.0204, 0.8207], ["Si", 0.2912, 0.7182, 0.9332], ["Si", 0.922, 0.6155, 0.7751], ["Mg", 0.5958, 0.6951, 0.824], ["O", 0.3962, 0.5601, 0.8191], ["Si", 0.3011, 0.5836, 0.8415], ["O", 0.5385, 0.9876, 0.9021], ["Mg", 0.5893, 0.0887, 0.7499], ["Mg", 0.693, 0.536, 0.6604], ["Si", 0.8022, 0.9564, 0.8554], ["O", 0.8743, 0.5955, 0.8088], ["Si", 0.2037, 0.6613, 0.7729], ["O", 0.5684, 0.1829, 0.6724], ["O", 0.6311, 0.3673, 0.8074], ["O", 0.7999, 0.8506, 0.7302], ["O", 0.2451, 0.0401, 0.7638], ["Si", 0.4753, 0.0174, 0.9319], ["Mg", 0.4304, 0.8607, 0.8148], ["O", 0.9407, 0.9099, 0.9654], ["O", 0.1032, 0.8737, 0.7207], ["O", 0.8903, 0.8786, 0.8585], ["O", 0.0752, 0.5809, 0.7123], ["Mg", 0.4927, 0.809, 0.8825], ["O", 0.5899, 0.8405, 0.8003], ["O", 0.0001, 0.8925, 0.6676], ["O", 0.4223, 0.7174, 0.919], ["O", 0.1686, 0.842, 0.6233], ["Si", 0.276, 0.9829, 0.843], ["O", 0.6232, 0.5823, 0.7925], ["O", 0.3761, 0.3337, 0.7631], ["Si", 0.7234, 0.9968, 0.7967], ["Si", 0.2242, 0.5809, 0.6424], ["Mg", 0.4071, 0.0871, 0.695], ["O", 0.1552, 0.5015, 0.6122], ["O", 0.3052, 0.5168, 0.8732], ["O", 0.9683, 0.3352, 0.6879], ["O", 0.8694, 0.6317, 0.9634], ["O", 0.9718, 0.1297, 0.7226], ["Si", 0.6516, 0.7018, 0.7179], ["Mg", 0.0481, 0.3861, 0.8653], ["O", 0.9909, 0.5318, 0.8703], ["Si", 0.0534, 0.2524, 0.699], ["O", 0.5223, 0.217, 0.7547], ["Si", 0.4844, 0.8509, 0.7006], ["O", 0.2856, 0.9138, 0.6712], ["O", 0.5561, 0.7736, 0.716], ["O", 0.4552, 0.0201, 0.6255], ["O", 0.6514, 0.0928, 0.791], ["Mg", 0.9226, 0.8163, 0.7046], ["O", 0.8971, 0.0611, 0.9318], ["O", 0.1402, 0.5102, 0.8333], ["O", 0.827, 0.9902, 0.666], ["O", 0.3192, 0.8779, 0.9365], ["O", 0.0121, 0.7888, 0.7725], ["Si", 0.9848, 0.4932, 0.6861], ["O", 0.0926, 0.1022, 0.8921], ["O", 0.3293, 0.2219, 0.9617], ["O", 0.7995, 0.5396, 0.7536], ["O", 0.5625, 0.9171, 0.6705], ["O", 0.0046, 0.0457, 0.6238], ["O", 0.688, 0.359, 0.9626], ["O", 0.8642, 0.4829, 0.9186], ["O", 0.55, 0.5523, 0.7327], ["O", 0.1798, 0.3474, 0.9637], ["Mg", 0.5638, 0.6647, 0.932], ["O", 0.3034, 0.5024, 0.6532], ["O", 0.6758, 0.8398, 0.9611], ["Si", 0.7005, 0.529, 0.8153], ["O", 0.3457, 0.0128, 0.8746], ["O", 0.332, 0.7444, 0.6318], ["O", 0.3077, 0.3879, 0.919], ["O", 0.205, 0.3731, 0.71], ["O", 0.0815, 0.1728, 0.6727], ["O", 0.6425, 0.3036, 0.6238], ["O", 0.6854, 0.5933, 0.8442], ["Mg", 0.0687, 0.6409, 0.8322], ["Si", 0.1465, 0.8813, 0.7533], ["Si", 0.8256, 0.0133, 0.7381], ["O", 0.9604, 0.4481, 0.9647], ["O", 0.4862, 0.1565, 0.9171], ["Si", 0.3884, 0.4479, 0.8886], ["O", 0.6535, 0.8501, 0.6247], ["O", 0.8089, 0.0337, 0.8261], ["O", 0.3427, 0.19, 0.717], ["Si", 0.3132, 0.8829, 0.6404], ["O", 0.1987, 0.0782, 0.8441], ["O", 0.2336, 0.7938, 0.7512], ["Mg", 0.0546, 0.897, 0.8745], ["O", 0.5296, 0.5351, 0.6246], ["O", 0.1411, 0.8311, 0.8452], ["O", 0.2675, 0.6394, 0.9632], ["O", 0.7627, 0.7873, 0.9181], ["Si", 0.5069, 0.1085, 0.885], ["O", 0.3329, 0.714, 0.6941], ["O", 0.7077, 0.045, 0.7288], ["Si", 0.8255, 0.8995, 0.9428], ["Si", 0.984, 0.0225, 0.6571], ["Mg", 0.7377, 0.6997, 0.8794], ["Si", 0.3945, 0.428, 0.6431], ["Si", 0.6903, 0.9609, 0.6492], ["O", 0.6454, 0.8215, 0.8605], ["O", 0.4474, 0.9578, 0.7172], ["O", 0.8683, 0.5316, 0.6762], ["Si", 0.8377, 0.4809, 0.9516], ["O", 0.553, 0.0407, 0.9613], ["O", 0.021, 0.3027, 0.9054], ["O", 0.9884, 0.7412, 0.8989], ["O", 0.7168, 0.1119, 0.634], ["O", 0.1397, 0.6167, 0.9177], ["Mg", 0.5885, 0.1887, 0.8201], ["O", 0.4624, 0.4021, 0.6704], ["O", 0.8399, 0.0734, 0.8796], ["Si", 0.6042, 0.1667, 0.6419], ["O", 0.6124, 0.192, 0.8612], ["O", 0.2471, 0.7344, 0.8023], ["O", 0.2862, 0.5865, 0.7603], ["Mg", 0.3915, 0.3839, 0.7103], ["Si", 0.3251, 0.3576, 0.9509], ["Mg", 0.2145, 0.7885, 0.7073], ["O", 0.7257, 0.6783, 0.6907], ["Si", 0.9946, 0.6018, 0.8995], ["Mg", 0.2385, 0.5556, 0.7204], ["O", 0.0955, 0.5788, 0.6583]]}, "structure_after_r2scan": {"lattice_angstrom": [[9.567, 5.524, 0.0], [-9.567, 5.524, 0.0], [0.0, 0.0, 47.8]], "sites_fractional": [["Ga", 0.0078, 0.4957, 0.5854], ["Ga", 0.1625, 0.836, 0.5853], ["Ga", 0.0002, 0.004, 0.5872], ["Ga", 0.1633, 0.3415, 0.5866], ["Ga", 0.3323, 0.6696, 0.5858], ["Ga", 0.3336, 0.1869, 0.5899], ["Ga", 0.5081, 0.5051, 0.5863], ["Ga", 0.6663, 0.8302, 0.586], ["Ga", 0.4908, 0.0006, 0.5838], ["Ga", 0.6665, 0.3333, 0.5858], ["Ga", 0.8318, 0.6627, 0.5915], ["Ga", 0.8189, 0.1553, 0.5862], ["N", 0.1665, 0.669, 0.5727], ["N", 0.3272, 0.0097, 0.574], ["N", 0.1656, 0.1747, 0.5738], ["N", 0.3374, 0.5047, 0.5737], ["N", 0.4979, 0.8353, 0.5734], ["N", 0.5028, 0.3365, 0.5727], ["N", 0.6733, 0.6691, 0.5731], ["N", 0.8311, 0.9992, 0.5733], ["N", 0.6607, 0.1622, 0.5723], ["N", 0.8386, 0.4985, 0.5746], ["N", 0.9952, 0.8334, 0.5745], ["N", 0.9862, 0.3203, 0.5728], ["Ga", 0.1667, 0.6671, 0.532], ["Ga", 0.3318, 0.0025, 0.5329], ["Ga", 0.1671, 0.1677, 0.5332], ["Ga", 0.3345, 0.5005, 0.5327], ["Ga", 0.5001, 0.8333, 0.5324], ["Ga", 0.4996, 0.3331, 0.5326], ["Ga", 0.6684, 0.6667, 0.5329], ["Ga", 0.8336, 0.0003, 0.5326], ["Ga", 0.6667, 0.1667, 0.5319], ["Ga", 0.834, 0.5007, 0.5335], ["Ga", 0.9977, 0.8325, 0.5335], ["Ga", 0.998, 0.331, 0.5322], ["N", 0.0, 0.5, 0.5193], ["N", 0.1667, 0.8333, 0.5193], ["N", 0.0, 0.0, 0.5193], ["N", 0.1667, 0.3333, 0.5193], ["N", 0.3333, 0.6667, 0.5193], ["N", 0.3333, 0.1667, 0.5193], ["N", 0.5, 0.5, 0.5193], ["N", 0.6667, 0.8333, 0.5193], ["N", 0.5, 0.0, 0.5193], ["N", 0.6667, 0.3333, 0.5193], ["N", 0.8333, 0.6667, 0.5193], ["N", 0.8333, 0.1667, 0.5193], ["Ga", 0.0, 0.5, 0.4783], ["Ga", 0.1667, 0.8333, 0.4783], ["Ga", 0.0, 0.0, 0.4783], ["Ga", 0.1667, 0.3333, 0.4783], ["Ga", 0.3333, 0.6667, 0.4783], ["Ga", 0.3333, 0.1667, 0.4783], ["Ga", 0.5, 0.5, 0.4783], ["Ga", 0.6667, 0.8333, 0.4783], ["Ga", 0.5, 0.0, 0.4783], ["Ga", 0.6667, 0.3333, 0.4783], ["Ga", 0.8333, 0.6667, 0.4783], ["Ga", 0.8333, 0.1667, 0.4783], ["N", 0.1667, 0.6667, 0.4649], ["N", 0.3333, 1.0, 0.4649], ["N", 0.1667, 0.1667, 0.4649], ["N", 0.3333, 0.5, 0.4649], ["N", 0.5, 0.8333, 0.4649], ["N", 0.5, 0.3333, 0.4649], ["N", 0.6667, 0.6667, 0.4649], ["N", 0.8333, 1.0, 0.4649], ["N", 0.6667, 0.1667, 0.4649], ["N", 0.8333, 0.5, 0.4649], ["N", 0.0, 0.8333, 0.4649], ["N", 1.0, 0.3333, 0.4649], ["Ga", 0.1667, 0.6667, 0.424], ["Ga", 0.3333, 1.0, 0.424], ["Ga", 0.1667, 0.1667, 0.424], ["Ga", 0.3333, 0.5, 0.424], ["Ga", 0.5, 0.8333, 0.424], ["Ga", 0.5, 0.3333, 0.424], ["Ga", 0.6667, 0.6667, 0.424], ["Ga", 0.8333, 1.0, 0.424], ["Ga", 0.6667, 0.1667, 0.424], ["Ga", 0.8333, 0.5, 0.424], ["Ga", 0.0, 0.8333, 0.424], ["Ga", 1.0, 0.3333, 0.424], ["N", 0.0, 0.5, 0.4106], ["N", 0.1667, 0.8333, 0.4106], ["N", 0.0, 0.0, 0.4106], ["N", 0.1667, 0.3333, 0.4106], ["N", 0.3333, 0.6667, 0.4106], ["N", 0.3333, 0.1667, 0.4106], ["N", 0.5, 0.5, 0.4106], ["N", 0.6667, 0.8333, 0.4106], ["N", 0.5, 0.0, 0.4106], ["N", 0.6667, 0.3333, 0.4106], ["N", 0.8333, 0.6667, 0.4106], ["N", 0.8333, 0.1667, 0.4106], ["Ga", 0.0, 0.5, 0.3696], ["Ga", 0.1667, 0.8333, 0.3696], ["Ga", 0.0, 0.0, 0.3696], ["Ga", 0.1667, 0.3333, 0.3696], ["Ga", 0.3333, 0.6667, 0.3696], ["Ga", 0.3333, 0.1667, 0.3696], ["Ga", 0.5, 0.5, 0.3696], ["Ga", 0.6667, 0.8333, 0.3696], ["Ga", 0.5, 0.0, 0.3696], ["Ga", 0.6667, 0.3333, 0.3696], ["Ga", 0.8333, 0.6667, 0.3696], ["Ga", 0.8333, 0.1667, 0.3696], ["N", 0.1667, 0.6667, 0.3563], ["N", 0.3333, 1.0, 0.3563], ["N", 0.1667, 0.1667, 0.3563], ["N", 0.3333, 0.5, 0.3563], ["N", 0.5, 0.8333, 0.3563], ["N", 0.5, 0.3333, 0.3563], ["N", 0.6667, 0.6667, 0.3563], ["N", 0.8333, 1.0, 0.3563], ["N", 0.6667, 0.1667, 0.3563], ["N", 0.8333, 0.5, 0.3563], ["N", 0.0, 0.8333, 0.3563], ["N", 1.0, 0.3333, 0.3563], ["H", 0.3333, 1.0, 0.3349], ["H", 0.1667, 0.1667, 0.3349], ["H", 0.3333, 0.5, 0.3349], ["H", 0.5, 0.8333, 0.3349], ["H", 0.6667, 0.6667, 0.3349], ["H", 0.6667, 0.1667, 0.3349], ["H", 0.8333, 0.5, 0.3349], ["H", 0.0, 0.8333, 0.3349], ["H", 1.0, 0.3333, 0.3349], ["Ga", 0.9964, 0.4961, 0.0011], ["Ga", 0.1684, 0.8325, 0.0057], ["Ga", 0.995, 0.9909, 0.9997], ["Ga", 0.168, 0.3317, 0.0014], ["Ga", 0.3298, 0.6614, 0.9986], ["Ga", 0.3343, 0.1729, 0.9981], ["Ga", 0.5034, 0.5026, 0.9999], ["Ga", 0.6666, 0.8328, 0.9982], ["Ga", 0.5067, 0.0025, 0.9989], ["Ga", 0.6688, 0.3378, 0.9997], ["Ga", 0.8448, 0.6707, 0.9965], ["Ga", 0.8333, 0.1693, 0.0059], ["N", 0.1655, 0.664, 0.0137], ["N", 0.3372, 0.0038, 0.0113], ["N", 0.1617, 0.1597, 0.013], ["N", 0.3348, 0.5007, 0.0142], ["N", 0.4976, 0.8306, 0.0121], ["N", 0.5009, 0.3343, 0.0135], ["N", 0.6741, 0.6688, 0.0116], ["N", 0.8315, 0.0006, 0.0134], ["N", 0.6675, 0.1699, 0.0143], ["N", 0.8345, 0.5006, 0.0149], ["N", 0.0038, 0.8313, 0.015], ["N", 0.0033, 0.3322, 0.0148], ["Ga", 0.1665, 0.665, 0.0548], ["Ga", 0.3353, 0.0025, 0.0539], ["Ga", 0.1659, 0.1652, 0.0538], ["Ga", 0.3343, 0.5007, 0.0543], ["Ga", 0.4996, 0.8324, 0.0533], ["Ga", 0.5006, 0.3341, 0.0539], ["Ga", 0.6684, 0.6665, 0.053], ["Ga", 0.8328, 0.9987, 0.0545], ["Ga", 0.666, 0.1681, 0.0549], ["Ga", 0.8329, 0.5005, 0.0543], ["Ga", 0.9985, 0.8318, 0.0551], ["Ga", 0.0016, 0.3342, 0.0553], ["N", 0.0, 0.5, 0.0677], ["N", 0.1667, 0.8333, 0.0677], ["N", 0.0, 0.0, 0.0677], ["N", 0.1667, 0.3333, 0.0677], ["N", 0.3333, 0.6667, 0.0677], ["N", 0.3333, 0.1667, 0.0677], ["N", 0.5, 0.5, 0.0677], ["N", 0.6667, 0.8333, 0.0677], ["N", 0.5, 0.0, 0.0677], ["N", 0.6667, 0.3333, 0.0677], ["N", 0.8333, 0.6667, 0.0677], ["N", 0.8333, 0.1667, 0.0677], ["Ga", 0.0, 0.5, 0.1087], ["Ga", 0.1667, 0.8333, 0.1087], ["Ga", 0.0, 0.0, 0.1087], ["Ga", 0.1667, 0.3333, 0.1087], ["Ga", 0.3333, 0.6667, 0.1087], ["Ga", 0.3333, 0.1667, 0.1087], ["Ga", 0.5, 0.5, 0.1087], ["Ga", 0.6667, 0.8333, 0.1087], ["Ga", 0.5, 0.0, 0.1087], ["Ga", 0.6667, 0.3333, 0.1087], ["Ga", 0.8333, 0.6667, 0.1087], ["Ga", 0.8333, 0.1667, 0.1087], ["N", 0.1667, 0.6667, 0.1221], ["N", 0.3333, 1.0, 0.1221], ["N", 0.1667, 0.1667, 0.1221], ["N", 0.3333, 0.5, 0.1221], ["N", 0.5, 0.8333, 0.1221], ["N", 0.5, 0.3333, 0.1221], ["N", 0.6667, 0.6667, 0.1221], ["N", 0.8333, 1.0, 0.1221], ["N", 0.6667, 0.1667, 0.1221], ["N", 0.8333, 0.5, 0.1221], ["N", 0.0, 0.8333, 0.1221], ["N", 1.0, 0.3333, 0.1221], ["Ga", 0.1667, 0.6667, 0.163], ["Ga", 0.3333, 1.0, 0.163], ["Ga", 0.1667, 0.1667, 0.163], ["Ga", 0.3333, 0.5, 0.163], ["Ga", 0.5, 0.8333, 0.163], ["Ga", 0.5, 0.3333, 0.163], ["Ga", 0.6667, 0.6667, 0.163], ["Ga", 0.8333, 1.0, 0.163], ["Ga", 0.6667, 0.1667, 0.163], ["Ga", 0.8333, 0.5, 0.163], ["Ga", 0.0, 0.8333, 0.163], ["Ga", 1.0, 0.3333, 0.163], ["N", 0.0, 0.5, 0.1764], ["N", 0.1667, 0.8333, 0.1764], ["N", 0.0, 0.0, 0.1764], ["N", 0.1667, 0.3333, 0.1764], ["N", 0.3333, 0.6667, 0.1764], ["N", 0.3333, 0.1667, 0.1764], ["N", 0.5, 0.5, 0.1764], ["N", 0.6667, 0.8333, 0.1764], ["N", 0.5, 0.0, 0.1764], ["N", 0.6667, 0.3333, 0.1764], ["N", 0.8333, 0.6667, 0.1764], ["N", 0.8333, 0.1667, 0.1764], ["Ga", 0.0, 0.5, 0.2173], ["Ga", 0.1667, 0.8333, 0.2173], ["Ga", 0.0, 0.0, 0.2173], ["Ga", 0.1667, 0.3333, 0.2173], ["Ga", 0.3333, 0.6667, 0.2173], ["Ga", 0.3333, 0.1667, 0.2173], ["Ga", 0.5, 0.5, 0.2173], ["Ga", 0.6667, 0.8333, 0.2173], ["Ga", 0.5, 0.0, 0.2173], ["Ga", 0.6667, 0.3333, 0.2173], ["Ga", 0.8333, 0.6667, 0.2173], ["Ga", 0.8333, 0.1667, 0.2173], ["N", 0.1667, 0.6667, 0.2307], ["N", 0.3333, 1.0, 0.2307], ["N", 0.1667, 0.1667, 0.2307], ["N", 0.3333, 0.5, 0.2307], ["N", 0.5, 0.8333, 0.2307], ["N", 0.5, 0.3333, 0.2307], ["N", 0.6667, 0.6667, 0.2307], ["N", 0.8333, 1.0, 0.2307], ["N", 0.6667, 0.1667, 0.2307], ["N", 0.8333, 0.5, 0.2307], ["N", 0.0, 0.8333, 0.2307], ["N", 1.0, 0.3333, 0.2307], ["H", 0.3333, 1.0, 0.2521], ["H", 0.1667, 0.1667, 0.2521], ["H", 0.3333, 0.5, 0.2521], ["H", 0.5, 0.8333, 0.2521], ["H", 0.6667, 0.6667, 0.2521], ["H", 0.6667, 0.1667, 0.2521], ["H", 0.8333, 0.5, 0.2521], ["H", 0.0, 0.8333, 0.2521], ["H", 1.0, 0.3333, 0.2521], ["O", 0.1234, 0.2217, 0.8525], ["O", 0.8638, 0.0134, 0.7742], ["Mg", 0.0901, 0.4162, 0.9367], ["O", 0.0567, 0.5453, 0.7722], ["Si", 0.208, 0.166, 0.8688], ["Mg", 0.4555, 0.5211, 0.7753], ["O", 0.3942, 0.724, 0.8463], ["O", 0.3299, 0.2597, 0.6248], ["O", 0.5645, 0.5431, 0.8975], ["O", 0.3717, 0.2808, 0.876], ["Mg", 0.6248, 0.383, 0.7699], ["Si", 0.9814, 0.1262, 0.904], ["Mg", 0.0056, 0.7165, 0.6513], ["O", 0.8433, 0.6318, 0.6278], ["O", 0.4713, 0.4991, 0.9618], ["Si", 0.3809, 0.1713, 0.7502], ["O", 0.4131, 0.0003, 0.8216], ["Si", 0.2956, 0.7087, 0.9319], ["Si", 0.9378, 0.5922, 0.774], ["Mg", 0.6175, 0.6734, 0.8252], ["O", 0.4202, 0.5389, 0.816], ["Si", 0.3238, 0.5584, 0.8385], ["O", 0.5808, 0.9833, 0.9071], ["Mg", 0.5938, 0.0525, 0.7507], ["Mg", 0.7147, 0.5192, 0.6649], ["Si", 0.8126, 0.9416, 0.8566], ["O", 0.9014, 0.5806, 0.8085], ["Si", 0.2253, 0.6495, 0.7719], ["O", 0.5837, 0.1666, 0.6707], ["O", 0.6619, 0.3484, 0.8102], ["O", 0.8193, 0.8425, 0.7325], ["O", 0.2489, 0.0261, 0.7627], ["Si", 0.4934, 0.0097, 0.9328], ["Mg", 0.456, 0.845, 0.8123], ["O", 0.9229, 0.8858, 0.9682], ["O", 0.1287, 0.8611, 0.7189], ["O", 0.901, 0.864, 0.8574], ["O", 0.0988, 0.5668, 0.713], ["Mg", 0.4951, 0.8031, 0.8802], ["O", 0.6184, 0.8147, 0.7994], ["O", 0.0074, 0.8834, 0.6674], ["O", 0.4194, 0.7007, 0.9161], ["O", 0.1775, 0.8221, 0.6235], ["Si", 0.3029, 0.9467, 0.8465], ["O", 0.6509, 0.5593, 0.7932], ["O", 0.4105, 0.3253, 0.7599], ["Si", 0.7424, 0.9766, 0.7976], ["Si", 0.2307, 0.5476, 0.6413], ["Mg", 0.4238, 0.0668, 0.6938], ["O", 0.1381, 0.4653, 0.6131], ["O", 0.3307, 0.494, 0.8701], ["O", 0.9866, 0.3197, 0.6891], ["O", 0.8888, 0.6258, 0.9626], ["O", 0.9943, 0.1155, 0.7234], ["Si", 0.6764, 0.7013, 0.7175], ["Mg", 0.0712, 0.3597, 0.8638], ["O", 0.0063, 0.5021, 0.8693], ["Si", 0.0729, 0.2387, 0.6999], ["O", 0.5279, 0.1792, 0.7576], ["Si", 0.5055, 0.8375, 0.6961], ["O", 0.299, 0.8859, 0.6705], ["O", 0.6162, 0.7913, 0.7032], ["O", 0.4606, 0.0005, 0.6242], ["O", 0.6503, 0.0539, 0.7921], ["Mg", 0.9478, 0.8179, 0.7062], ["O", 0.907, 0.0548, 0.9343], ["O", 0.1607, 0.481, 0.8315], ["O", 0.8353, 0.9858, 0.6649], ["O", 0.336, 0.8713, 0.9367], ["O", 0.0206, 0.7646, 0.7689], ["Si", 0.0065, 0.4786, 0.687], ["O", 0.108, 0.0898, 0.8976], ["O", 0.3344, 0.2181, 0.9616], ["O", 0.8089, 0.5019, 0.7547], ["O", 0.5623, 0.9082, 0.6645], ["O", 0.0121, 0.0395, 0.6237], ["O", 0.6902, 0.3591, 0.9622], ["O", 0.8682, 0.4601, 0.9179], ["O", 0.5506, 0.5688, 0.7331], ["O", 0.1844, 0.3429, 0.9632], ["Mg", 0.5663, 0.6566, 0.9301], ["O", 0.3097, 0.4665, 0.6497], ["O", 0.6698, 0.8363, 0.9602], ["Si", 0.7295, 0.5129, 0.8167], ["O", 0.3939, 0.9524, 0.8746], ["O", 0.3353, 0.7137, 0.6283], ["O", 0.3187, 0.3851, 0.9185], ["O", 0.227, 0.3566, 0.7099], ["O", 0.0941, 0.1601, 0.6728], ["O", 0.6465, 0.2872, 0.6225], ["O", 0.7121, 0.5774, 0.8453], ["Mg", 0.0916, 0.6129, 0.8306], ["Si", 0.1618, 0.8656, 0.7521], ["Si", 0.8492, 0.0065, 0.7402], ["O", 0.9596, 0.4312, 0.9648], ["O", 0.4957, 0.138, 0.9151], ["Si", 0.4086, 0.4313, 0.8887], ["O", 0.6709, 0.8352, 0.6233], ["O", 0.8192, 0.0233, 0.8278], ["O", 0.3691, 0.175, 0.7161], ["Si", 0.3236, 0.8581, 0.6394], ["O", 0.2264, 0.0393, 0.8553], ["O", 0.2565, 0.7863, 0.751], ["Mg", 0.0561, 0.8572, 0.8691], ["O", 0.5374, 0.5177, 0.6235], ["O", 0.1635, 0.7976, 0.8465], ["O", 0.2724, 0.6322, 0.9623], ["O", 0.7697, 0.7784, 0.9191], ["Si", 0.5415, 0.0869, 0.886], ["O", 0.3585, 0.6934, 0.6937], ["O", 0.7314, 0.0371, 0.731], ["Si", 0.8226, 0.8908, 0.9434], ["Si", 0.9925, 0.0138, 0.6569], ["Mg", 0.7619, 0.6804, 0.8815], ["Si", 0.4168, 0.4029, 0.6438], ["Si", 0.7013, 0.949, 0.6466], ["O", 0.656, 0.8091, 0.8617], ["O", 0.47, 0.9394, 0.7149], ["O", 0.8914, 0.5159, 0.6756], ["Si", 0.8434, 0.4707, 0.9507], ["O", 0.5627, 0.0455, 0.9632], ["O", 0.0348, 0.291, 0.9054], ["O", 0.9613, 0.6983, 0.8933], ["O", 0.7273, 0.0993, 0.6292], ["O", 0.1398, 0.6114, 0.9174], ["Mg", 0.6069, 0.164, 0.8215], ["O", 0.4953, 0.4047, 0.6722], ["O", 0.8573, 0.0575, 0.8812], ["Si", 0.61, 0.1492, 0.6398], ["O", 0.6416, 0.1748, 0.8621], ["O", 0.2664, 0.7194, 0.8016], ["O", 0.3127, 0.5812, 0.7592], ["Mg", 0.4178, 0.3753, 0.7131], ["Si", 0.3303, 0.3538, 0.9504], ["Mg", 0.2385, 0.7702, 0.7075], ["O", 0.7596, 0.66, 0.6951], ["Si", 0.9926, 0.5734, 0.8968], ["Mg", 0.2631, 0.5388, 0.7203], ["O", 0.1206, 0.562, 0.66]]}, "definitions": "The barrier for holes is the channel's valence edge less the insulator's, and that for electrons is the insulator's conduction edge less the channel's. By our own rule, the glass's valence edge passes over one filled level for every 20 anions, which in oxides usually puts it 0.2 to 0.7 eV under the highest, and with nitrogen can put it further. Its conduction edge passes over up to as many empty levels that are spread over fewer than ten atoms.", "run_times": ["r²SCAN and HSE06 on the channel's crystal (4 atoms): 11 s on 16 vCPUs (Intel Xeon).", "melt, quench and vibrations of the glass with PET-MAD, 6 runs (117 atoms): 1,470 to 2,475 s each on 4 vCPUs (AMD EPYC, Intel Xeon).", "r²SCAN relaxation of the glass in the DFT code, 6 runs (117 atoms): 83 to 596 s each on 16 vCPUs (AMD EPYC, Intel Xeon).", "levels of the glass in the DFT code, once with HSE06 and twice with dielectric-dependent PBE0, 6 runs (117 atoms): 192 to 571 s each on 16 vCPUs (AMD EPYC, Intel Xeon).", "melt and quench of the insulator on the channel with PET-MAD, 10 runs (307 atoms): 1,361 to 2,527 s each on 16 vCPUs (AMD EPYC, Intel Xeon).", "r²SCAN relaxation of the stack in the DFT code, 10 runs (397 atoms): 345 to 885 s each on 16 vCPUs (AMD EPYC, Intel Xeon)."]}